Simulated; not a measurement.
{"formula": "Tl2CdCoF6", "space_group": "P2/m", "property": "magnetic ground state among collinear orders", "method": {"name": "r²SCAN+U (U = 2.3 eV on Co)", "program": "dft", "known_error": "On oxides and halides with a U in our tests, it told rightly whether a magnet has a net moment or is an antiferromagnet in 158 of 184, missed measured ordered moments by 0.3 μB on average, and gave an order to 10 of 11 that really have none. Its competing phases and elements may have used any of our builds. Put on one zero, their energies agreed within 0.13 meV per atom in nine of ten, but about one magnetic run in fifty ended in another state."}, "notes": ["The moments are spins alone, and a site's is that within a sphere whose radius is about 0.4 of its atom's shortest bond.", "The values with spin–orbit coupling rest on a further run, with no atom moved and the spins started along c. All the others leave it out.", "In our tests on five chlorides and bromides, the gap in r²SCAN with a U was up to 1.5 eV too narrow. We have tested no fluoride, whose gap may be several eV too narrow.", "With spin–orbit coupling a gap in r²SCAN+U is usually too narrow, so it needn't be nearer the real one than the gap without.", "With a U, an order of the d orbitals can distort a crystal far more than it really does."], "caution": "Some of these results are doubtful; see the notes after them.", "structure": {"cell": {"a": 4.303, "b": 6.023, "c": 6.015, "beta": 90.07}, "sites": [["Tl", "1a", 0, 0, 0], ["Tl", "1f", 0, 0.5, 0.5], ["Cd", "1e", 0.5, 0.5, 0], ["Co", "1g", 0.5, 0, 0.5], ["F", "1b", 0, 0.5, 0], ["F", "1c", 0, 0, 0.5], ["F", "4o", 0.4961, 0.2384, 0.7376]], "relaxed_in": "r²SCAN+U (U = 2.3 eV on Co)", "starting_structure": "a calculated one, made by putting other elements into a structure from the Materials Project or the Crystallography Open Database and relaxing it with the learned potential PET-OMat"}, "values": {"magnetic_order": "antiferromagnetic", "kind_of_order_is_decided_in_this_method": true, "net_moment_μB_per_formula_unit": 0.0, "site_moments_μB": {"Co": [2.63, -2.63]}, "with_spin_orbit": {"sizes_of_spin_moments_μB": {"Co": 2.63}}, "without_it_on_the_same_k_points": {"sizes_of_spin_moments_μB": {"Co": 2.63}}, "list_of_orders": [{"order": "the ground state's order (spins opposed in all of the Co–Co pairs at 4.31 Å and all at 6.02 Å)", "energy_meV_per_magnetic_atom": -13.4}, {"order": "spins opposed in all of the Co–Co pairs at 4.31 Å and half at 6.02 Å", "energy_meV_per_magnetic_atom": -12.5}, {"order": "spins opposed in all of the Co–Co pairs at 4.31 Å and none at 6.02 Å", "energy_meV_per_magnetic_atom": -12.0}, {"order": "spins opposed in none of the Co–Co pairs at 4.31 Å and all at 6.02 Å", "energy_meV_per_magnetic_atom": -1.7}, {"order": "parallel spins", "energy_meV_per_magnetic_atom": 0}]}, "ground_state": {"method": "r²SCAN+U", "program": "dft", "energy_above_hull_meV_per_atom": 4}, "notes_on_the_results": {"notes": ["By their coarse meshes of k-points, the list's energies can be several meV off.", "The crystal's structure is within 0.1 Å of space group P4/mmm.", "The crystal's relaxation began in space group P4/mmm with 10 atoms in the primitive cell, and didn't keep that symmetry.", "Spins are opposed in all of the Co–Co pairs at 4.30 Å and in all at 6.02 Å. The spins form alternating (1 1 −1) layers, 3.0 Å apart. In the usual tetragonal axes of the undistorted crystal, they are (111) layers. The pairs that F bridges at over 140° are Co–F–Co at 4.30 Å (180°), all opposed.", "This is the lowest state found from nine collinear starts. The list's distances and energies, per Co, are from rougher runs with fewer k-points, on the structure relaxed from parallel spins. With the two compared states relaxed and with the full k-points, this state lies 13.4 meV per Co below parallel spins. The list leaves out further states, from −0.8 up.", "The electrons with a U may settle in several states, and this is the lowest that a search found in this cell. The orbitals with a U have less symmetry than the starting structure, and the atoms were free to follow. A run that starts from free atoms' orbitals, with high parallel spins, ends instead in another insulating state. That lies 11 meV per atom above the lowest state that a search of the orbitals finds, with both on a starting guess that a learned potential had relaxed and DFT hadn't."]}}